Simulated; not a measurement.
{"formula": "Rb3Cu2InF9", "space_group": "C2/m", "property": "magnetic ground state among collinear orders", "method": {"name": "r²SCAN", "program": "dft", "known_error": "On oxides and halides that come out as metals without a U in our tests, it told rightly whether a magnet has a net moment or is an antiferromagnet in 25 of 44, and gave moments to 32 of 38 that have no magnetic order. Its competing phases and elements may have used any of our builds. Put on one zero, their energies agreed within 0.13 meV per atom in nine of ten, but about one magnetic run in fifty ended in another state."}, "notes": ["The moments are spins alone, and a site's is that within a sphere whose radius is about 0.4 of its atom's shortest bond.", "A label such as F2 counts that element's sites, in the structure's order.", "Without a U, r²SCAN can turn an insulating oxide or halide with moments into a metal.", "r²SCAN can give a metal moments that are too large, or that the real one lacks, and can choose the wrong order."], "caution": "Some of these results are doubtful; see the notes after them.", "structure": {"cell": {"a": 10.646, "b": 5.811, "c": 7.386, "beta": 94.44}, "sites": [["Rb", "2a", 0, 0, 0], ["Rb", "4i", 0.3329, 0, 0.6842], ["Cu", "4i", 0.3352, 0, 0.1508], ["In", "2c", 0, 0, 0.5], ["F", "2b", 0, 0.5, 0], ["F", "4e", 0.25, 0.25, 0], ["F", "4i", 0.1538, 0, 0.3456], ["F", "8j", 0.0868, 0.2542, 0.6672]], "relaxed_in": "r²SCAN", "starting_structure": "a calculated one from the Alexandria database"}, "values": {"magnetic_order": "ferromagnetic", "kind_of_order_is_decided_in_this_method": false, "net_moment_μB_per_formula_unit": 1.0, "magnetisation_T": 0.051, "site_moments_μB": {"Cu": 0.42, "F2": 0.05}, "spin_polarisation_at_fermi_level_percent": -100, "whole_band_gap_of_the_insulating_spin_eV": 1.91, "list_of_orders": [{"order": "parallel spins", "energy_meV_per_magnetic_atom": 0}, {"order": "spins opposed in none of the Cu–Cu pairs at 4.10 Å and all at 6.15 Å", "energy_meV_per_magnetic_atom": 3.8}, {"order": "spins opposed in 1/6 of the Cu–Cu pairs at 4.10 Å and 1/3 at 6.15 Å", "energy_meV_per_magnetic_atom": 15.7}, {"order": "spins opposed in 1/3 of the Cu–Cu pairs at 4.10 Å and 1/3 at 6.15 Å", "energy_meV_per_magnetic_atom": 33}, {"order": "spins opposed in all of the Cu–Cu pairs at 4.10 Å and none at 6.15 Å (0.3 μB on Cu)", "energy_meV_per_magnetic_atom": 100}]}, "ground_state": {"method": "r²SCAN", "program": "dft", "energy_above_hull_meV_per_atom": 36}, "notes_on_the_results": {"notes": ["By their coarse meshes of k-points, the list's energies can be several meV off.", "The polarisation is averaged over about 0.1 eV, and is negative since it favours the minority spin.", "The crystal's relaxation began in space group P-3m1 with 15 atoms in the primitive cell, and didn't keep that symmetry.", "The magnetic order is undecided, since the lowest states are too close to rank with confidence. One of them has opposed spins and no net moment, and the values are for another. The pairs that F bridges at over 140° are Cu–F–Cu at 4.01 Å (180°) and 4.30 Å (180°).", "This is the lowest state found from ten collinear starts. The list's distances and energies, per Cu, are from rougher runs with fewer k-points, on the structure to which parallel spins first relaxed. With the two compared states relaxed and with the full k-points, the best other state (spins opposed in 1/6 of the pairs at 4.10 Å and 1/3 at 6.15 Å) lies 1.7 meV per Cu higher. The best other state turns over less often than the simplest orders do, as with two layers up and two down, or unevenly, as with one spin in four. Against parallel spins, the lowest of the simplest lies at +21 meV per Cu with the full k-points. The list leaves out further states, from +34 up.", "Parallel spins gain 18.0 meV per Cu by a distortion that changes the crystal's symmetry, to which an opposed order led, and the comparison allows for that.", "It is a half-metal, with its gap in the majority spin."]}}